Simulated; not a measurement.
{"step": "SiCl2F2* → SiCl2F* + F*", "face": "CsCl-type RuSi(110)", "about": "Part of a network of reactions for the thermal atomic layer deposition of RuSi on itself. The slab was cut from the crystal at rev-vdW-DF2's lattice (a = 2.931 Å), and is 6.3 Å thick, with its lowest 50% of atoms held and Ru and Si outermost. In rev-vdW-DF2 it had the lowest surface energy of 8 endings of 5 low-index faces that aren't polar, each in its smallest cell, at chemical potentials midway between those of the film's equilibria with its two neighbouring solids. In rev-vdW-DF2's tests of this slab with Cl, CO and an adatom, a finer k-mesh than the energies' moved an energy of adsorption by up to 0.03 eV (1.5%), a wider cell (where the site was the same) by 0.02 eV (1.1%), and more held layers by 0.04 eV (2.2%), where the percentages are of those energies' mean size. The film is taken to be this form of the crystal, though it may grow in another, or be amorphous.", "method": "Plane-wave PAW DFT in our DFT code. rev-vdW-DF2 made the structures and vibrations, from starts that learned potentials proposed, and r²SCAN+rVV10, optB88-vdW and RPBE are single points on those structures. optB88-vdW is close kin to rev-vdW-DF2, so their agreement shows little, and RPBE has no dispersion, so it binds large fragments too weakly. A star marks what is adsorbed. Each fragment is alone in its cell on a clean face, where a film that grows is crowded and rough. Energies are electronic, with no zero-point energy unless they say so. The slab is Ru32Si32, with its lowest 32 atoms held, in a cell of 0.97 nm² by 25 Å, with a dipole correction. Its k-mesh is 2×2 shifted for structures and 3×3 for energies, which are extrapolated from a Gaussian smearing of 0.2 eV. Each energy had a search for lower electronic states. rev-vdW-DF2's also tested for a magnet, and the other methods have spin only where it found one. Wavenumbers are with the slab held still, so by the reduced mass the stretch of a bond to one of its atoms is too low, by up to about half where that atom is much the lighter. Reactants and products are each at their lowest found, and apart, from runs that aren't among those timed here. For a metal complex that any cycle doses, a whole silane, H2, O2, O3 and N2O, that is only among the forms in which it lands from the gas. Free molecules and solids were relaxed in rev-vdW-DF2 too, in cells and meshes of their own, and each method has one cutoff for them and the slab. Atoms count as bonded within 1.22 times the sum of their covalent radii plus 0.1 Å, and hollows of different stacking aren't told apart.", "search": "The learned potential PET-MAD began 18 scans and 40 guesses with the bonds half made, and refined the lowest, which it also tried at 24 other places. Another learned potential climbed from 32 copies of the lowest tops. DFT tried 3 of the lowest paths, and a lower one may exist. Moves between sites and conformers are taken to be faster than the step. One calculator jumped between all these structures, which is the likely cause of any warning on its trajectory's energy.", "known_errors": ["Against 15 barriers of small molecules on Ru, Rh, Ir and NiAl, derived from measurements (three are those of functionals that match molecular beams, one of them RPBE), the mean absolute error was 0.41 eV (46% of the mean size) in rev-vdW-DF2, 0.50 (55%) in r²SCAN+rVV10, 0.35 (39%) in optB88-vdW and 0.16 (18%) in RPBE. On average rev-vdW-DF2 put the 7 from the gas 0.56 eV (77%) too low, the 5 splittings on the surface 0.29 eV (31%) too low and the 3 recombinations 0.28 eV (22%) too high. In rev-vdW-DF2, 29 differences between them of over 0.2 eV (0.87 on average) were 58% off, and 86% had the right sign. So rev-vdW-DF2 missed our pass mark (0.2 eV and 25%, with differences under 50% off and 85% right in sign). RPBE met it. Trends between faces are barely tested. No measured case had a halogen, a precursor or a large ligand, or was on Mo or a silicide.", "A random 162 steps were searched again on PET-MAD alone, about three times as hard and from another seed. In rev-vdW-DF2 its top was over 0.1 eV lower (about 14% of a typical barrier) in 24, and that much higher in 11. Only 10 of the lower ones were converged saddles that lead to the products, and those were at most 0.5 eV lower.", "As a test of the program alone, VASP made r²SCAN+rVV10 single points on the same structures for 1099 steps of smaller fragments without spin. Its barriers differed from our DFT code's by a mean 0.004 eV (0.6% of their mean size), and by at most 0.03."], "outcome": "The top is a saddle that was converged on DFT's forces, with a negative curvature along its mode. DFT relaxations from its two sides gave the structures before and after it. Those could stop at 0.05 eV/Å, so either may be a shelf and no true minimum. It's the highest point of a path of several stages, not all of which DFT followed.", "top_above_the_reactants_eV": {"rev-vdW-DF2": 0.83, "r²SCAN+rVV10": 0.96, "optB88-vdW": 0.86, "RPBE": 1.22, "range": "0.39 eV, 40% of their mean size (0.13 eV without RPBE)"}, "top_above_the_free_molecule_eV": {"rev-vdW-DF2": 0.5, "r²SCAN+rVV10": 0.54, "optB88-vdW": 0.43, "RPBE": 1.48, "range": "1.05 eV, 142% of their mean size (0.11 eV without RPBE)", "signs": "agree"}, "reaction_energy_eV": {"rev-vdW-DF2": -0.61, "r²SCAN+rVV10": -0.51, "optB88-vdW": -0.64, "RPBE": -0.3, "range": "0.34 eV, 66% of their mean size (0.13 eV without RPBE)", "signs": "agree"}, "rates": {"about": "By transition-state theory, at kT/h over the highest in free energy of the top and the two sides, with no tunnelling, diffusion or count of equivalent paths. Where two fragments meet, a constant is per site, and is to be multiplied by both coverages. The adsorbate's atoms vibrate harmonically on a rigid slab, with imaginary modes and those under 50 cm⁻¹ raised to that, which understates the entropy of what is loosely bound.", "°C": [200, 300, 400], "forward": {"rev-vdW-DF2_zero_point_change_to_the_top_eV": -0.05, "rev-vdW-DF2_prefactor_over_the_top_at_300_°C_per_s": "7.6e+11", "log10_rate_constant_per_s": {"rev-vdW-DF2": [3.5, 5.0, 6.1], "r²SCAN+rVV10": [2.2, 3.9, 5.1], "optB88-vdW": [3.2, 4.8, 5.9], "RPBE": [-0.7, 1.6, 3.1], "range": [4.2, 3.4, 3.0], "range_without_RPBE": [1.3, 1.1, 1.0]}}, "backward": {"rev-vdW-DF2_zero_point_change_to_the_top_eV": -0.02, "rev-vdW-DF2_prefactor_over_the_top_at_300_°C_per_s": "4.0e+12", "log10_rate_constant_per_s": {"rev-vdW-DF2": [-2.6, 0.1, 1.9], "r²SCAN+rVV10": [-2.8, -0.1, 1.8], "optB88-vdW": [-3.2, -0.5, 1.5], "RPBE": [-3.5, -0.7, 1.3], "range": [0.9, 0.8, 0.6], "range_without_RPBE": [0.6, 0.6, 0.4]}}, "from_the_gas": {"about": "Of an ideal gas that is trapped at every collision, and then either leaves or takes this step, on 15 sites a nm².", "collisions_per_site_and_s_at_10_Pa": [6900.0, 6300.0, 5800.0], "log10_chance_per_collision": {"rev-vdW-DF2": [-9.6, -8.5, -7.7], "r²SCAN+rVV10": [-10.0, -8.8, -8.0], "optB88-vdW": [-8.9, -7.9, -7.2], "RPBE": [-20.0, -17.1, -15.0], "range": [11.1, 9.2, 7.8], "range_without_RPBE": [1.1, 0.9, 0.8]}}}, "in_rev-vdW-DF2": {"apart": {"SiCl2F2*": "no bond to the slab", "F*": "F to 1 Si", "SiCl2F*": "Si to 1 Ru; Cl to 1 Ru"}, "along_the_path": {"before": {"eV_against_the_top_on_the_structures_mesh": -0.01, "parting_Si2–F3_Å": 1.9, "bonded": "Si to 1 Ru; F to 1 Ru"}, "top": {"eV_against_the_top_on_the_structures_mesh": 0.0, "parting_Si2–F3_Å": 2.13, "bonded": "Si to 1 Ru; F to 1 Ru"}, "after": {"eV_against_the_top_on_the_structures_mesh": -0.19, "parting_Si2–F3_Å": 3.19, "bonded": "Si to 1 Ru; F to 1 Ru"}}, "at_the_top": {"bonds_to_the_slab_Å": {"Si2–Ru(s)": [2.47], "F3–Ru(s)": [2.07]}, "own_bonds_Å": {"F1–Si2": 1.65, "Si2–F3": 2.13, "Si2–Cl4": 2.1, "Si2–Cl5": 2.1}, "bader_charge_e": -0.65, "bader_charges_e": {"F1": -0.87, "Si2": 2.35, "F3": -0.71, "Cl4": -0.71, "Cl5": -0.71}, "work_function_eV": {"clean": 5.14, "with_it": 6.28}, "d_band_centre_of_the_bonded_atoms_when_clean_eV": -1.33, "largest_move_of_a_slab_atom_Å": 0.08, "wavenumbers_cm-1": "107i 20 48 58 85 92 156 219 234 266 306 405 461 516 708", "structure_Å": "F1 0.00 0.00 2.76; Si2 0.93 1.30 2.35; F3 2.14 3.01 1.96; Cl4 -0.23 2.74 3.35; Cl5 2.66 0.68 3.36; Ru(s) 0.72 1.00 -0.09; Ru(s) 2.38 3.34 -0.07"}}, "notes": ["SiCl2F2* is taken as it lands from the gas, with no full bond from its Si to the slab. A form with one may be much lower, and may be the one in which it lands on another face.", "In RPBE the reactant lies above the free molecule at this structure, so that method's rates here mean little."], "run_times": ["a search for a fragment's poses with the learned potential PET-MAD (69 atoms): 282 s on 16 vCPUs (AMD EPYC).", "a search for a step's saddles with the learned potential PET-MAD (69 atoms): 1,646 s on 16 vCPUs (AMD EPYC).", "rev-vdW-DF2 search for a saddle and its ends in our DFT code, with the learned potential PET-MAD choosing the steps, 2 runs (69 atoms): 728 to 765 s each on 16 vCPUs (AMD EPYC, Intel Xeon).", "rev-vdW-DF2 relaxation of a slab in our DFT code (64 atoms): 22 s on 16 vCPUs (AMD EPYC).", "rev-vdW-DF2 single point on a slab in our DFT code, with a search for lower electronic states, 3 runs (64 to 69 atoms): 13 to 182 s each on 16 vCPUs (AMD EPYC).", "r²SCAN+rVV10 single point on a slab in our DFT code, with a search for lower electronic states, 2 runs (64 to 69 atoms): 79 to 90 s each on 16 vCPUs (AMD EPYC).", "optB88-vdW single point on a slab in our DFT code, with a search for lower electronic states, 2 runs (64 to 69 atoms): 22 to 49 s each on 16 vCPUs (AMD EPYC, Intel Xeon).", "RPBE single point on a slab in our DFT code, with a search for lower electronic states, 2 runs (64 to 69 atoms): 19 to 56 s each on 16 vCPUs (AMD EPYC, Intel Xeon).", "searches for saddles and their ends with a learned potential, and not DFT (69 atoms): 8 s on one shared H100.", "rev-vdW-DF2 force constants of an adsorbate by finite differences in our DFT code (69 atoms): 979 s on 16 vCPUs (Intel Xeon)."]}